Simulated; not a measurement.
{"title": "The residual resistivity of amorphous Ru72Mo18N10", "composition, at.%": {"Ru": 72.1, "Mo": 17.9, "N": 10.0}, "series": ["The residual resistivity of amorphous Ru–Mo–N with Ru:Mo about 4:1", "The residual resistivity of amorphous Ru–Mo–N with about 10 at.% N"], "method": "The Kubo–Greenwood formula, summed by our own script on the levels and velocities of plane-wave PAW DFT in VASP 6.6.1, in r²SCAN, PBEsol and LDA, all on structures that PBEsol relaxed at 520 eV on 2×2×2 k-points. Each method has one self-consistent run on each cell, on 8 other inequivalent k-points, at 400 eV, with a Gaussian smearing of 0.1 eV and the PBE PAW datasets N, Mo and Ru. The runs have no spin, and no moments were tried. A periodic cell conducts perfectly by itself, so each one's conductivity, as a mean over directions, was summed with an added scattering rate η of 0.1 to 0.5 eV (a Lorentzian's half width), and fitted to 1/(ρ + aη) + cη. The result is the cells' mean ρ, and the extrapolation is our own. The atoms are at rest, so it leaves out phonons, as well as grain boundaries, surfaces, spin–orbit coupling and localisation beyond the cell.", "structures found by": "Three glasses of 140 atoms in a cube were quenched on the learned potential PET-MAD-XS, which has no spin, with every mass set to 40 u. Each random packing was held at 4200 K for 4 ps, cooled to 1260 K at a fixed volume, in 20 ps, and then further at zero pressure. The learned potential PET-MAD relaxed its atoms, and PBEsol then relaxed those and its volume. That is a far faster quench than any real one, and a deposited film may be less dense, differently ordered, partly crystalline or of several phases.", "our tests": "We haven't tested the size of the glass's cell, or the speed of its quench.", "lab check": "This method missed its lab check on glasses. r²SCAN (or PBEsol, for one with moments) was off by a factor of 1.5 on average, where our limit for passing is 1.35, against the measured resistivities of 14 amorphous alloys of transition metals with Si, Al or N. It was too low for 12 of them, and sevenfold too low for the richest in Si. It also put two of Ti with Si in the wrong order, among three pairs that differ only in composition. All were of two elements, only one had N, and none had Cu, Ru, Rh, Ir, B, C, O or two transition metals.", "results": {"r²SCAN": {"the residual resistivity, in µΩ·cm": 114, "the same from each cell alone, µΩ·cm": [111, 121, 109], "the same from η of 0.2 to 0.6 eV, µΩ·cm": 112, "states at the Fermi level, per eV and atom": 0.8}, "PBEsol": {"the residual resistivity, in µΩ·cm": 110, "the same from each cell alone, µΩ·cm": [108, 117, 106], "the same from η of 0.2 to 0.6 eV, µΩ·cm": 109, "states at the Fermi level, per eV and atom": 0.85}, "LDA": {"the residual resistivity, in µΩ·cm": 109, "the same from each cell alone, µΩ·cm": [107, 116, 105], "the same from η of 0.2 to 0.6 eV, µΩ·cm": 108, "states at the Fermi level, per eV and atom": 0.85}}, "the methods' range, as % of their mean": 5, "each element's rough share of the states at the Fermi level within the atoms' spheres, in r²SCAN, %": {"Ru": 83, "Mo": 15, "N": 1}, "the relaxed cells, in PBEsol": {"density, g/cm³": 11.4, "shortest and typical distance from an atom of the first element to the nearest of the second, Å": {"N–N": [2.53, 2.86], "N–Mo": [1.96, 2.06], "N–Ru": [1.89, 1.98], "Mo–Mo": [2.48, 2.9], "Mo–Ru": [2.36, 2.54], "Ru–Ru": [2.37, 2.53]}}, "the first cell": {"vectors, Å": [[12.319, 0.0, 0.0], [0.0, 12.319, 0.0], [0.0, 0.0, 12.319]], "atoms, Å": [["N", 5.65, 9.52, 8.27], ["N", 7.66, 9.37, 6.48], ["N", 11.79, 4.49, 8.99], ["N", 12.09, 6.51, 6.66], ["N", 7.92, 10.22, 3.02], ["N", 1.47, 7.73, 8.16], ["N", 8.16, 1.39, 5.09], ["N", 2.09, 8.05, 3.67], ["N", 6.28, 11.66, 6.27], ["N", 5.66, 2.67, 5.69], ["N", 4.95, 8.3, 1.24], ["N", 0.78, 0.58, 10.15], ["N", 1.81, 4.11, 7.65], ["N", 11.67, 1.85, 5.83], ["Mo", 5.23, 1.01, 6.67], ["Mo", 11.24, 8.52, 6.38], ["Mo", 9.43, 10.51, 6.77], ["Mo", 2.3, 4.26, 11.08], ["Mo", 6.17, 3.71, 7.44], ["Mo", 5.26, 4.8, 0.39], ["Mo", 8.74, 2.01, 8.49], ["Mo", 1.69, 0.17, 1.11], ["Mo", 12.23, 11.21, 11.06], ["Mo", 6.3, 9.73, 1.9], ["Mo", 11.47, 8.34, 2.28], ["Mo", 7.23, 10.45, 4.85], ["Mo", 11.15, 1.12, 9.77], ["Mo", 4.51, 10.09, 10.02], ["Mo", 9.13, 11.49, 2.14], ["Mo", 4.44, 4.14, 5.1], ["Mo", 8.16, 7.85, 10.6], ["Mo", 10.18, 9.63, 10.48], ["Mo", 3.35, 2.91, 7.87], ["Mo", 2.12, 11.56, 6.18], ["Mo", 3.99, 10.65, 0.33], ["Mo", 9.6, 5.68, 2.14], ["Mo", 3.53, 9.18, 2.52], ["Mo", 0.16, 5.77, 3.02], ["Mo", 9.71, 5.04, 9.24], ["Ru", 9.65, 2.72, 11.05], ["Ru", 8.86, 8.53, 2.67], ["Ru", 2.42, 5.14, 6.07], ["Ru", 8.94, 5.25, 4.6], ["Ru", 2.93, 5.69, 0.86], ["Ru", 0.37, 2.11, 1.96], ["Ru", 9.78, 7.83, 0.38], ["Ru", 9.56, 12.23, 4.72], ["Ru", 10.68, 3.59, 0.89], ["Ru", 7.15, 10.77, 10.64], ["Ru", 7.65, 1.13, 10.69], ["Ru", 10.67, 0.76, 7.14], ["Ru", 3.33, 8.12, 0.02], ["Ru", 2.54, 12.25, 11.07], ["Ru", 8.59, 1.52, 0.86], ["Ru", 3.07, 7.6, 6.95], ["Ru", 11.22, 0.83, 0.34], ["Ru", 7.44, 0.8, 3.3], ["Ru", 1.94, 10.77, 8.9], ["Ru", 2.75, 1.66, 2.95], ["Ru", 0.47, 1.16, 4.32], ["Ru", 2.95, 1.4, 5.54], ["Ru", 1.55, 7.62, 1.76], ["Ru", 5.63, 7.72, 9.29], ["Ru", 6.19, 2.34, 1.81], ["Ru", 0.89, 0.68, 8.14], ["Ru", 10.9, 10.43, 0.76], ["Ru", 2.62, 5.54, 8.84], ["Ru", 12.28, 8.51, 12.1], ["Ru", 2.38, 11.51, 3.52], ["Ru", 1.07, 9.36, 6.93], ["Ru", 11.86, 4.41, 11.02], ["Ru", 0.89, 3.1, 9.12], ["Ru", 4.57, 11.4, 5.12], ["Ru", 7.65, 3.99, 0.47], ["Ru", 9.35, 5.47, 11.75], ["Ru", 10.88, 3.31, 7.66], ["Ru", 0.91, 4.19, 0.98], ["Ru", 7.45, 3.72, 9.92], ["Ru", 6.68, 5.91, 10.83], ["Ru", 3.89, 10.03, 7.39], ["Ru", 0.66, 9.56, 4.03], ["Ru", 8.52, 7.73, 5.86], ["Ru", 0.09, 6.34, 8.57], ["Ru", 4.98, 6.75, 2.45], ["Ru", 5.38, 8.9, 4.29], ["Ru", 4.15, 6.37, 10.81], ["Ru", 3.51, 2.14, 10.32], ["Ru", 11.13, 3.75, 3.47], ["Ru", 10.15, 6.03, 6.79], ["Ru", 7.28, 3.21, 4.77], ["Ru", 4.86, 4.2, 9.78], ["Ru", 4.51, 6.69, 5.14], ["Ru", 10.38, 9.71, 4.33], ["Ru", 8.53, 4.07, 6.97], ["Ru", 8.27, 9.73, 0.26], ["Ru", 9.85, 2.55, 5.32], ["Ru", 2.0, 9.79, 11.22], ["Ru", 7.39, 6.61, 0.95], ["Ru", 11.7, 6.12, 0.58], ["Ru", 5.06, 1.68, 4.01], ["Ru", 4.18, 4.08, 2.67], ["Ru", 9.3, 11.84, 11.64], ["Ru", 8.99, 11.74, 9.08], ["Ru", 7.71, 9.41, 8.56], ["Ru", 5.17, 0.02, 10.82], ["Ru", 10.41, 1.42, 2.75], ["Ru", 1.42, 6.65, 11.05], ["Ru", 7.67, 6.33, 8.11], ["Ru", 6.66, 4.85, 2.78], ["Ru", 10.95, 7.0, 10.48], ["Ru", 0.17, 8.79, 9.43], ["Ru", 7.19, 7.17, 3.65], ["Ru", 6.68, 12.13, 0.67], ["Ru", 5.89, 8.61, 11.8], ["Ru", 8.71, 3.28, 2.7], ["Ru", 4.25, 0.8, 0.81], ["Ru", 0.97, 7.21, 5.2], ["Ru", 6.08, 11.54, 8.34], ["Ru", 9.83, 8.05, 8.39], ["Ru", 3.6, 0.33, 8.47], ["Ru", 10.65, 7.07, 4.28], ["Ru", 12.14, 4.94, 5.45], ["Ru", 11.54, 10.91, 8.4], ["Ru", 2.71, 6.06, 3.48], ["Ru", 0.98, 2.85, 6.35], ["Ru", 11.76, 11.51, 3.0], ["Ru", 1.13, 10.18, 1.47], ["Ru", 0.99, 2.03, 11.53], ["Ru", 5.82, 1.82, 9.07], ["Ru", 4.96, 11.62, 2.69], ["Ru", 2.9, 8.13, 9.46], ["Ru", 7.97, 0.33, 6.75], ["Ru", 4.94, 5.88, 7.68], ["Ru", 5.96, 8.13, 6.78], ["Ru", 6.7, 5.66, 5.69], ["Ru", 1.64, 3.75, 3.86], ["Ru", 5.68, 2.52, 11.66], ["Ru", 11.95, 11.32, 5.71], ["Ru", 2.98, 9.33, 5.1], ["Ru", 3.21, 2.95, 0.64]]}, "run_times": ["melting and quenching, on the learned potential PET-MAD-XS, 3 runs (140 atoms): 1,258 to 1,560 s each on 4 vCPUs (AMD EPYC).", "relaxations with the learned potential PET-MAD, and not DFT, 3 runs (140 atoms): 35 to 45 s each on 4 vCPUs (AMD EPYC).", "PBEsol relaxation, in VASP, 7 runs (140 atoms): 2,259 to 4,343 s each on 32 vCPUs (AMD EPYC, Intel Xeon).", "r²SCAN single point with optical matrix elements, in VASP, 3 runs (140 atoms): 1,516 to 1,832 s each on 32 vCPUs (AMD EPYC, Intel Xeon).", "PBEsol single point with optical matrix elements, in VASP, 3 runs (140 atoms): 773 to 1,415 s each on 32 vCPUs (AMD EPYC).", "LDA single point with optical matrix elements, in VASP, 3 runs (140 atoms): 860 to 1,164 s each on 32 vCPUs (AMD EPYC, Intel Xeon)."]}